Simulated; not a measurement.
{"formula": "CaRh2Sn2", "space_group": "I4/mmm", "property": "relaxed structure and formation energy", "method": {"name": "r²SCAN", "program": "dft", "known_error": "On alloys and other crystals with few anions or none in our tests, it missed measured formation enthalpies by 0.05 eV per atom and volumes by 1.5% on average. Its competing phases and elements may have used any of our builds. Put on one zero, their energies agreed within 0.13 meV per atom in nine of ten, but about one magnetic run in fifty ended in another state."}, "notes": ["A learned potential took the relaxation's first steps, and DFT finished it. No distortion of lower symmetry was looked for, except any that an order of spins or orbitals brings, so the crystal may be unstable against one.", "The values with spin–orbit coupling rest on a further run, with no atom moved. All the others leave it out.", "The hull is built from a list of measured and predicted phases of these elements, in the same method. Most of those were relaxed by a learned potential and then loosely by DFT, which in a few left the potential's cell as it was.", "In our tests the cohesive energies of 22 transition metals missed by 0.4 eV per atom on average, and a compound carries its elements' errors in proportion.", "The states at the Fermi level are averaged over about 0.1 eV.", "The formation energy is relative to fcc Ca, fcc Rh and grey Sn.", "r²SCAN puts grey tin, the reference for Sn, about 0.1 eV per atom too far below white tin, the metal (against the real difference in Mehl et al., arXiv:2010.07168). So a metal's formation energy can be about 0.1 eV too high for each Sn atom, as our fit to measured intermetallics also finds, with a wide scatter. That changes its energy above the hull only where elemental Sn is a competing phase."], "values": {"formation_energy_eV_per_atom": -0.636, "energy_above_hull_meV_per_atom": 21, "cohesive_energy_eV_per_atom": 4.53, "band_gap_eV": 0.0, "states_at_fermi_level_per_eV_per_atom": 0.34, "unenhanced_sommerfeld_coefficient_mJ_per_K2_per_mol_of_atoms": 0.79, "density_g_per_cm3": 7.4, "volume_Å3_per_atom": 21.68, "magnetic_order": "none", "formation_energy_with_spin_orbit_eV_per_atom": -0.634, "band_gap_with_spin_orbit_eV": 0.0, "states_at_fermi_level_with_spin_orbit_per_eV_per_atom": 0.34, "dimensions_of_bonding": 3, "is_polar": false, "nearest_neighbours_Å": {"Rh–Sn": 2.58, "Ca–Sn": 3.42}, "neighbours": {"Ca": "8 Sn at 3.42 Å and 8 Rh at 3.58 Å", "Rh": "4 Sn at 2.58 Å, 4 Rh at 3.09 Å and 4 Ca at 3.58 Å", "Sn": "4 Rh at 2.58 Å, 1 Sn at 2.92 Å and 4 Ca at 3.42 Å"}, "lowest_mixture_of_other_formulas": [{"formula": "Ca4Rh7Sn6", "space_group": "Im-3m", "share_of_atoms": 0.756, "formation_energy_eV_per_atom": -0.672, "structure_is_by_analogy": true}, {"formula": "CaRh4Sn6", "space_group": "I-42m", "share_of_atoms": 0.244, "formation_energy_eV_per_atom": -0.597, "structure_is_from": "OQMD"}], "energy_above_that_mixture_meV_per_atom": 18}, "structure": {"cell": {"a": 4.369, "c": 11.359}, "sites": [["Ca", "2a", 0, 0, 0], ["Rh", "4d", 0, 0.5, 0.25], ["Sn", "4e", 0, 0, 0.3717]], "relaxed_in": "r²SCAN", "before_relaxation": {"source": "a calculated one from the Open Quantum Materials Database", "space_group": "I4/mmm", "cell": {"a": 4.387, "c": 11.433}, "sites": [["Ca", "2a", 0, 0, 0], ["Rh", "4d", 0, 0.5, 0.25], ["Sn", "4e", 0, 0, 0.3736]]}}, "notes_on_the_results": {"notes": ["The crystal lies 21 meV per atom above another structure of this formula, one from Alexandria in space group P4/nmm. That structure has a formation energy of −0.658 eV per atom and 21.3 Å³ per atom, and is listed with 10 atoms in its primitive cell. On its own mesh of k-points, that structure's gap is zero in r²SCAN.", "The relaxed crystal is itself among the listed phases, one built by analogy with a form of CaRh₂Ge₂.", "No lower state came from starting with parallel spins."]}, "run_times": {"relaxation_and_ground_state": ["The learned potential PET-MAD, first guess at the structure, which DFT may not use (5 atoms): 11 s on 4 vCPUs (AMD EPYC).", "r²SCAN single point, 5 runs (5 atoms): from 4 s (288 k-points, light settings) to 10 s (864 k-points) on 4 vCPUs (AMD EPYC), summing to 37 s.", "r²SCAN relaxation (5 atoms, 400 k-points, 5 steps): 9 s on 4 vCPUs (AMD EPYC).", "r²SCAN single point with band energies (5 atoms, 400 k-points, bands at 184 k-points): 14 s on 4 vCPUs (AMD EPYC).", "r²SCAN single point with density of states (5 atoms, 243 k-points, 1,944-point k-mesh for the density of states): 13 s on 4 vCPUs (AMD EPYC).", "r²SCAN+SOC single point with density of states (5 atoms, 243 k-points, 1,944-point k-mesh for the density of states): 19 s on 16 vCPUs (Intel Xeon).", "Together these used 11 vCPU-minutes."]}}